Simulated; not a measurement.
{"formula": "Sr3CaIr2O9", "space_group": "P2_1/c", "property": "surface energy and work function", "of": {"face": "(1 0 1)", "terminations": ["O, with Sr3O at 0.18 Å beneath it as cut", "3 O, with CaIr2 at 0.28 Å beneath it as cut"]}, "method": {"name": "r²SCAN on a slab", "program": "dft", "known_error": "In our r²SCAN tests on four faces of Fe and Ni, work functions were 0.25 to 1.0 eV too low, and Fe's mean surface energy matched measurement; other magnets' are untested."}, "notes": ["The surface stress is rough: in our test on one face of a metal, it went from 0.8 to 1.9 N/m with the mesh and the thickness.", "The moments are sizes, for each element's outermost atoms, however deep those lie. Each is within a sphere whose radius is about 0.4 of its atom's shortest bond, so a change in that bond at the face changes the value by that alone.", "The cut breaks 18.4 Sr–O (2.52 to 2.88 Å), 4.1 Ir–O (1.91 to 2.03 Å) and 2.0 Ca–O (2.23 Å) bonds per nm², for the two new faces together.", "The slab's two sides differ, so its energy and stress are their means, and any pair of numbers is in the order of the terminations.", "The slab is bare and stoichiometric. A learned potential (PET-OMat) chose its cut and starting positions, from which r²SCAN relaxed it, with its middle held. A reconstruction may have been missed, and no other thickness was tried.", "The values leave out spin–orbit coupling.", "The remaining notes are on the crystal's structure and ground state.", "Without a U, r²SCAN can turn an insulating oxide or halide with moments into a metal.", "The magnetic orders were compared without spin–orbit coupling, which is strong on Ir, and can change which is lowest.", "r²SCAN can give a metal moments that are too large, or that the real one lacks, and can choose the wrong order."], "caution": "Some of these results are doubtful; see the notes after them.", "values": {"mean_surface_energy_J_per_m2": 1.22, "work_function_eV": [3.02, 4.42], "mean_tensile_surface_stress_averaged_over_directions_N_per_m": 1.3, "outer_atoms_move_out_from_slab_middle_A": [{"O": 0.05}, {"O": {"least": -0.4, "greatest": 0.02}}], "moment_within_spheres_of_topmost_atoms_μB": [{"Ir": 0.87}, {"Ir": 0.61}], "their_moment_within_spheres_in_the_crystal_μB": [{"Ir": 0.82}, {"Ir": 0.82}]}, "structure": {"cell": {"a": 13.998, "b": 5.72, "c": 9.877, "beta": 89.95}, "sites": [["Sr", "4e", 0.0789, 0.034, 0.6686], ["Sr", "4e", 0.2521, 0.5342, 0.496], ["Sr", "4e", 0.4168, 0.0318, 0.3339], ["Ca", "2a", 0, 0, 0], ["Ca", "2b", 0.5, 0, 0], ["Ir", "4e", 0.1717, 0.5013, 0.8315], ["Ir", "4e", 0.3276, 0.0024, 0.665], ["O", "4e", 0.0712, 0.1971, 0.3986], ["O", "4e", 0.0947, 0.7308, 0.3744], ["O", "4e", 0.1147, 0.0125, 0.1559], ["O", "4e", 0.2255, 0.512, 0.0221], ["O", "4e", 0.2497, 0.2158, 0.7852], ["O", "4e", 0.2749, 0.7148, 0.7605], ["O", "4e", 0.3832, 0.2321, 0.0774], ["O", "4e", 0.4056, 0.6983, 0.0548], ["O", "4e", 0.4272, 0.0117, 0.799]], "relaxed_in": "r²SCAN", "starting_structure": "a measured one from the Crystallography Open Database", "slab": {"atoms": 120, "thickness_A": 16.1, "surface_cell": {"a": 5.72, "b": 17.13, "gamma": 90.0}}}, "ground_state": {"method": "r²SCAN", "program": "dft", "energy_above_hull_meV_per_atom": 6, "magnetic_order": "ferromagnetic", "kind_of_order_is_decided_in_this_method": false}, "notes_on_the_results": {"notes": ["The slab was started in the crystal's magnetic order, and no other was tried, but the spins of some Ir atoms near a face turned over.", "Another cut of this face gives 1.18 J/m², as the mean of its two sides.", "The remaining notes are on the crystal's structure and ground state.", "The magnetic order is undecided, since the lowest states are too close to rank with confidence.", "By the formula's charges, its Ir has four 5d electrons, and in an octahedron spin–orbit coupling usually leaves such an ion with no moment (J = 0). So the real crystal may well have no moments on Ir, and no order of them. In our tests K₂OsBr₆ and Ba₂YIrO₆ kept their moments even with the coupling, though both are really non-magnetic (Warzanowski et al., doi:10.1103/PhysRevB.108.125120, 2023; and Hammerath et al., arXiv:1707.06027, 2017)."]}, "run_times": {"this_property": ["The learned potential PET-OMat, first guess at the structure, which DFT may not use (60 atoms): 13 s on 4 vCPUs (AMD EPYC).", "The learned potential PET-OMat, screening and relaxations of candidate slabs, 5 runs: from 11 s (at most 96 atoms) to 11 min (at most 164 atoms, 7 faces) on 16 vCPUs, summing to 17 min.", "r²SCAN relaxation in a fixed cell, 2 runs (120 atoms, 21 k-points, spin-polarised, cell with vacuum): 12 min (7 steps) and 48 min (14 steps) on 32 vCPUs.", "r²SCAN relaxation in a fixed cell, 5 runs (spin-polarised, cell with vacuum): from 3.0 min (60 atoms, 28 k-points, 6 steps) to 17 min (120 atoms, 21 k-points, 9 steps) on 16 vCPUs, summing to 47 min.", "r²SCAN single point, 2 runs (120 atoms, 40 k-points, spin-polarised, cell with vacuum): 18 to 20 min each on 32 vCPUs (Intel Xeon).", "r²SCAN single point, 8 runs (spin-polarised): from 3.4 min (60 atoms, 300 k-points) to 16 min (120 atoms, 40 k-points, cell with vacuum) on 16 vCPUs, summing to 60 min.", "Together these used 85 vCPU-hours.", "These runs were for 7 cuts of its faces together."]}}